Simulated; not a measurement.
{"formula": "Mg3InGa12", "space_group": "P4/mmm", "property": "orbital make-up of the electronic states", "method": {"name": "r²SCAN, with Löwdin's projections of the states", "program": "our DFT code", "known_error": "In our tests on 61 crystals, our DFT code and VASP agreed within 0.05 eV on a centre and 1 point on a share nine times in ten, but another choice of orbitals often changes a share by 10 to 60% of itself, and typically moves a centre by 0.1 eV, or by 0.3 for an early metal's d and 0.7 for a metal's p."}, "notes": ["Our DFT code projects the states on free atoms' orbitals, made orthogonal by Löwdin's method, and our own script averages over energy, so counts and shares are approximate.", "A shell's centre is the mean energy of the middle 80% of its filled states, over all its element's atoms, and its marks are the means around their 10% and 90% points. Its count includes its share of the bonds, so a formally empty shell has one too.", "Energies are from the Fermi level, and states are counted down to −17 eV. A shell may have gaps between its marks, so its centre is a mean and needn't be a level. Weight in a distant band can pull a mark far out, and the centre too.", "Densities of states are of both spins, and are converged to about 5%, except beside narrow peaks and in dips. Those at the Fermi level are averaged over about 0.1 eV, so beside a steep edge they take in its tail.", "The rest of the states lies in shells that aren't named, such as most elements' outer s, or in no orbital, as between the atoms. Most metals' empty p shells aren't projected on, so their neighbours' counts and shares take in part of that weight.", "These states are calculated without spin–orbit coupling, which would split In 5p."], "values": {"filled_shells": {"In 5s": {"electrons_per_atom": 1.1, "centre_eV": -4.76, "lower_mark_eV": -9.7, "upper_mark_eV": -0.9}, "In 5p": {"electrons_per_atom": 1.7, "centre_eV": -4.76, "lower_mark_eV": -9.5, "upper_mark_eV": -0.9}, "Ga 4s": {"electrons_per_atom": 1.3, "centre_eV": -5.53, "lower_mark_eV": -9.8, "upper_mark_eV": -1.2}, "Ga 4p": {"electrons_per_atom": 2.1, "centre_eV": -3.97, "lower_mark_eV": -8.7, "upper_mark_eV": -0.7}}, "states_at_the_fermi_level_per_eV_per_atom": 0.33, "mean_states_per_eV_per_atom_in_ranges_from_the_fermi_level": {"−1.5 to 0 eV": 0.35, "−0.3 to 0 eV": 0.31, "0 to 0.3 eV": 0.36, "0 to 1.5 eV": 0.38}, "shares_at_the_fermi_level_percent": {"Ga 4p": 60, "Ga 4s": 25, "In 5p": 4, "In 5s": 3, "the rest": 8}, "states_at_the_fermi_level_per_eV_per_atom_of_its_element": {"In 5s": 0.16, "In 5p": 0.2, "Ga 4s": 0.11, "Ga 4p": 0.27}}, "structure": {"cell": {"a": 4.14, "c": 17.171}, "sites": [["Mg", "1a", 0, 0, 0], ["Mg", "2g", 0, 0, 0.2422], ["In", "1b", 0, 0, 0.5], ["Ga", "1c", 0.5, 0.5, 0], ["Ga", "1d", 0.5, 0.5, 0.5], ["Ga", "2h", 0.5, 0.5, 0.242], ["Ga", "4i", 0, 0.5, 0.1214], ["Ga", "4i", 0, 0.5, 0.3645]], "relaxed_in": "r²SCAN", "starting_structure": "a calculated one from the Alexandria database"}, "ground_state": {"method": "r²SCAN", "program": "our DFT code", "energy_above_hull_meV_per_atom": 98, "magnetic_order": "none"}, "notes_on_the_results": {"notes": ["Within 1.5 eV of the Fermi level the density of states, per eV and atom and averaged over about 0.1 eV, is highest (0.40) at +0.95 eV. Within 1.5 eV of the Fermi level it is lowest (0.31) at −0.15 eV."]}, "run_times": {"this_property": ["Our DFT code, r²SCAN single point with density of states (16 atoms, 243 k-points, 1,024-point k-mesh for the density of states): 20 s on 16 vCPUs (AMD EPYC)."]}}